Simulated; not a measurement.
{"formula": "CaMnB4", "space_group": "Cmmm", "property": "altermagnetism and spin splitting", "method": {"name": "r²SCAN", "program": "dft", "known_error": "Its classing of a given order agreed with a second analysis for all 137 antiferromagnets in our tests, so it is as sure as the calculated order and structure."}, "notes": ["These values belong to the calculated collinear order, which may well not be the real one, and another order would have others.", "In the calculated order, spins are opposed in all of the Mn–Mn pairs at 2.50 Å and in none at 3.36 Å. The real crystal's pattern can be another.", "The remaining notes are on the crystal's structure and ground state.", "r²SCAN can give a metal moments that are too large, or that the real one lacks, and can choose the wrong order."], "structure": {"cell": {"a": 7.324, "b": 9.409, "c": 3.365}, "sites": [["Ca", "4i", 0, 0.1971, 0], ["Mn", "4g", 0.3295, 0, 0], ["B", "4h", 0.1305, 0, 0.5], ["B", "4j", 0, 0.4091, 0.5], ["B", "8q", 0.2213, 0.3439, 0.5]], "relaxed_in": "r²SCAN", "starting_structure": "a calculated one, made by putting other elements into a structure from the Materials Project or the Crystallography Open Database and relaxing it with the learned potential PET-OMat"}, "values": {"is_altermagnet": false, "largest_spin_moment_within_a_sphere_μB": 2.07}, "ground_state": {"method": "r²SCAN", "program": "dft", "energy_above_hull_meV_per_atom": 12, "magnetic_order": "antiferromagnetic"}, "notes_on_the_results": {"notes": ["It isn't an altermagnet, since an inversion takes one spin's atoms to the other's, which makes the two spins' bands the same at every k-point. None of the orders that were searched is one."]}}